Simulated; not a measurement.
{"formula": "RbFeCl3·2H2O", "space_group": "Pcca", "property": "phonon spectrum", "method": {"name": "harmonic phonons by finite displacements in r²SCAN+U", "program": "Our DFT code for the forces and phonopy 4.13 for the interpolation, with our own scripts for the force constants and sums", "known_error": "In our tests of r²SCAN, 11 of 136 crystals with a measured structure had an imaginary mode, and in 7 crystals whose lowest mode was at 20i to 73i cm⁻¹, VASP's lay within 9 cm⁻¹ of it."}, "notes": ["The LO–TO splitting is from Born charges and ε∞ found by perturbation theory in our DFT code with PBEsol+U, on the crystal as relaxed in PBEsol+U, with a U of 3.5 eV on Fe, so the longitudinal modes and the highest frequency are less sure than the rest.", "The optical frequencies at Γ are without the shift of the longitudinal modes.", "The zone's boundary is listed only where a wave doubles the cell.", "A negative frequency is an imaginary one.", "Wavevectors q are in the reciprocal axes of the conventional cell.", "The remaining notes are on the crystal's structure and ground state.", "In our tests on five chlorides and bromides, the gap in r²SCAN with a U was up to 1.5 eV too narrow.", "r²SCAN+U can choose the wrong magnetic order, or give one to a crystal that really has none."], "caution": "Some of these results are doubtful; see the notes after them.", "structure": {"cell": {"a": 8.923, "b": 6.907, "c": 11.308}, "sites": [["Rb", "4d", 0.25, 0, 0.1517], ["Fe", "4c", 0, 0.4693, 0.25], ["O", "8f", 0.0717, 0.3146, 0.8691], ["H", "8f", 0.0227, 0.3041, 0.9462], ["H", "8f", 0.1791, 0.299, 0.8835], ["Cl", "4e", 0.25, 0.5, 0.1486], ["Cl", "8f", 0.0869, 0.2129, 0.3904]], "relaxed_in": "r²SCAN+U (U = 2.5 eV on Fe)", "starting_structure": "a measured one, of the deuterated compound, from the Crystallography Open Database"}, "values": {"has_imaginary_modes": null, "highest_frequency_cm-1": 3551, "optical_frequencies_at_gamma_cm-1": [22, 23, 26, 38, 43, 47, 48, 51, 55, 56, 57, 63, 68, 71, 74, 75, 76, 77, 77, 80, 84, 85, 86, 88, 103, 104, 107, 109, 111, 112, 112, 114, 121, 121, 127, 130, 136, 136, 137, 141, 145, 146, 148, 148, 154, 158, 164, 165, 165, 172, 175, 177, 180, 180, 181, 185, 189, 202, 206, 207, 207, 210, 212, 215, 218, 218, 224, 228, 234, 237, 239, 241, 243, 347, 354, 356, 358, 369, 369, 371, 373, 510, 510, 511, 515, 519, 530, 532, 549, 573, 597, 603, 609, 620, 627, 663, 672, 680, 686, 701, 705, 712, 712, 737, 739, 1627, 1628, 1629, 1629, 1632, 1634, 1636, 1652, 3405, 3421, 3429, 3461, 3463, 3468, 3473, 3485, 3487, 3488, 3488, 3493, 3512, 3517, 3531, 3542], "highest_longitudinal_frequency_at_gamma_cm-1": 3551, "frequencies_at_zone_boundary_cm-1": {"q = (0, 0, 1/2)": [14, 14, 23, 23, 37, 37, 38, 38, 46, 46, 51, 51, 60, 60, 68, 68, 71, 71, 76, 76, 84, 84, 88, 88, 91, 91, 99, 99, 99, 99, 107, 107, 110, 110, 119, 119, 122, 122, 132, 132, 138, 138, 144, 144, 151, 151, 156, 156, 160, 160, 164, 164, 180, 180, 181, 181, 181, 181, 186, 186, 209, 209, 209, 209, 213, 213, 216, 216, 225, 225, 230, 230, 237, 237, 244, 244, 351, 351, 358, 358, 370, 370, 371, 371, 509, 509, 514, 514, 523, 523, 546, 546, 584, 584, 607, 607, 624, 624, 667, 667, 683, 683, 704, 704, 712, 712, 738, 738, 1628, 1628, 1628, 1628, 1633, 1633, 1648, 1648, 3415, 3415, 3445, 3445, 3466, 3466, 3481, 3481, 3487, 3487, 3489, 3489, 3523, 3523, 3544, 3544], "q = (0, 1/2, 0)": [15, 17, 19, 29, 36, 48, 48, 49, 49, 51, 51, 58, 59, 60, 66, 68, 71, 72, 77, 81, 83, 90, 91, 93, 95, 97, 99, 103, 104, 107, 108, 111, 111, 117, 118, 121, 122, 131, 131, 135, 136, 137, 144, 144, 147, 148, 151, 151, 158, 158, 160, 174, 176, 177, 177, 178, 179, 184, 185, 192, 202, 205, 206, 206, 211, 214, 217, 218, 219, 222, 224, 230, 238, 242, 243, 243, 345, 351, 352, 353, 372, 372, 373, 376, 513, 517, 519, 519, 523, 525, 528, 539, 579, 608, 621, 623, 635, 649, 661, 680, 682, 688, 700, 704, 708, 710, 736, 736, 1627, 1627, 1628, 1629, 1632, 1634, 1635, 1649, 3405, 3418, 3426, 3460, 3461, 3471, 3473, 3484, 3487, 3488, 3488, 3490, 3510, 3513, 3531, 3532], "q = (1/2, 0, 0)": [18, 18, 28, 28, 31, 31, 37, 37, 46, 46, 50, 50, 62, 62, 66, 66, 71, 71, 79, 79, 79, 79, 86, 86, 93, 93, 94, 94, 97, 97, 102, 102, 102, 102, 116, 116, 138, 138, 138, 138, 143, 143, 147, 147, 152, 152, 157, 157, 157, 157, 161, 161, 176, 176, 178, 178, 182, 182, 182, 182, 197, 197, 203, 203, 214, 214, 214, 214, 221, 221, 224, 224, 250, 250, 260, 260, 351, 351, 357, 357, 370, 370, 371, 371, 511, 511, 517, 517, 536, 536, 536, 536, 588, 588, 598, 598, 642, 642, 647, 647, 697, 697, 703, 703, 722, 722, 724, 724, 1629, 1629, 1631, 1631, 1632, 1632, 1641, 1641, 3419, 3419, 3443, 3443, 3468, 3468, 3470, 3470, 3501, 3501, 3506, 3506, 3521, 3521, 3531, 3531], "q = (0, 1/2, 1/2)": [21, 21, 30, 30, 45, 45, 46, 46, 51, 51, 53, 53, 55, 55, 69, 69, 74, 74, 83, 83, 89, 89, 91, 91, 96, 96, 104, 104, 107, 107, 109, 109, 112, 112, 118, 118, 123, 123, 138, 138, 139, 139, 142, 142, 148, 148, 150, 150, 159, 159, 167, 167, 170, 170, 177, 177, 181, 181, 188, 188, 204, 204, 210, 210, 212, 212, 217, 217, 218, 218, 228, 228, 239, 239, 244, 244, 349, 349, 352, 352, 372, 372, 375, 375, 514, 514, 520, 520, 522, 522, 535, 535, 599, 599, 614, 614, 636, 636, 669, 669, 684, 684, 704, 704, 708, 708, 736, 736, 1627, 1627, 1628, 1628, 1633, 1633, 1643, 1643, 3414, 3414, 3446, 3446, 3466, 3466, 3478, 3478, 3487, 3487, 3488, 3488, 3522, 3522, 3524, 3524], "q = (1/2, 0, 1/2)": [25, 25, 25, 25, 37, 37, 37, 37, 47, 47, 47, 47, 65, 65, 65, 65, 77, 77, 77, 77, 82, 82, 82, 82, 96, 96, 96, 96, 97, 97, 97, 97, 108, 108, 108, 108, 135, 135, 135, 135, 148, 148, 148, 148, 152, 152, 152, 152, 163, 163, 163, 163, 176, 176, 176, 176, 182, 182, 182, 182, 199, 199, 199, 199, 215, 215, 215, 215, 223, 223, 223, 223, 254, 254, 254, 254, 354, 354, 354, 354, 370, 370, 370, 370, 513, 513, 513, 513, 537, 537, 537, 537, 592, 592, 592, 592, 645, 645, 645, 645, 699, 699, 699, 699, 723, 723, 723, 723, 1629, 1629, 1629, 1629, 1637, 1637, 1637, 1637, 3432, 3432, 3432, 3432, 3469, 3469, 3469, 3469, 3504, 3504, 3504, 3504, 3524, 3524, 3524, 3524], "q = (1/2, 1/2, 0)": [31, 31, 36, 36, 38, 38, 44, 44, 52, 52, 60, 60, 65, 65, 69, 69, 75, 75, 78, 78, 82, 82, 91, 91, 96, 96, 98, 98, 101, 101, 103, 103, 104, 104, 122, 122, 135, 135, 137, 137, 142, 142, 147, 147, 154, 154, 154, 154, 157, 157, 158, 158, 178, 178, 178, 178, 180, 180, 181, 181, 197, 197, 197, 197, 215, 215, 215, 215, 220, 220, 225, 225, 249, 249, 251, 251, 348, 348, 352, 352, 373, 373, 374, 374, 513, 513, 519, 519, 530, 530, 537, 537, 591, 591, 623, 623, 644, 644, 650, 650, 696, 696, 702, 702, 722, 722, 722, 722, 1629, 1629, 1631, 1631, 1631, 1631, 1640, 1640, 3420, 3420, 3443, 3443, 3466, 3466, 3466, 3466, 3498, 3498, 3504, 3504, 3514, 3514, 3520, 3520], "q = (1/2, 1/2, 1/2)": [33, 33, 33, 33, 42, 42, 42, 42, 60, 60, 60, 60, 67, 67, 67, 67, 77, 77, 77, 77, 92, 92, 92, 92, 95, 95, 95, 95, 101, 101, 101, 101, 112, 112, 112, 112, 136, 136, 136, 136, 147, 147, 147, 147, 153, 153, 153, 153, 158, 158, 158, 158, 176, 176, 176, 176, 180, 180, 180, 180, 198, 198, 198, 198, 214, 214, 214, 214, 223, 223, 223, 223, 250, 250, 250, 250, 350, 350, 350, 350, 373, 373, 373, 373, 514, 514, 514, 514, 534, 534, 534, 534, 604, 604, 604, 604, 648, 648, 648, 648, 698, 698, 698, 698, 722, 722, 722, 722, 1629, 1629, 1629, 1629, 1636, 1636, 1636, 1636, 3434, 3434, 3434, 3434, 3466, 3466, 3466, 3466, 3501, 3501, 3501, 3501, 3518, 3518, 3518, 3518]}, "dispersion_cm-1": {"(ζ, 0, 0)": {"ζ = 0": [0, 0, 0, 22, 23, 33, 38, 43, 47, 48, 51, 55, 56, 58, 63, 68, 71, "…", 3512, 3517, 3531, 3538, 3542], "ζ = 5/24*": [-10, 14, 23, 28, 28, 38, 41, 45, 45, 45, 47, 55, 57, 58, 63, "…", 3510, 3515, 3531, 3536, 3538], "ζ = 1/4": [-10, 17, 23, 29, 29, 38, 43, 44, 44, 45, 46, 57, 58, 59, 63, "…", 3509, 3514, 3530, 3531, 3536], "ζ = 1/2": [18, 18, 28, 28, 31, 31, 37, 37, 46, 46, 50, 50, 62, 62, 66, 66, 71, 71, 79, 79, 79, 79, 86, 86, 93, 93, 94, 94, 97, 97, "…", 3470, 3470, 3501, 3501, 3506, 3506, 3521, 3521, 3531, 3531]}, "(0, ζ, 0)": {"ζ = 0": [0, 0, 0, 22, 23, 27, 38, 43, 48, 51, 51, 55, 56, 57, 63, 68, 71, "…", 3496, 3512, 3517, 3531, 3542], "ζ = 1/4": [-11, -8, 26, 31, 36, 39, 41, 46, 48, 52, 53, 53, 58, 58, 65, "…", 3493, 3511, 3515, 3530, 3537], "ζ = 1/2": [15, 17, 19, 29, 36, 48, 48, 49, 49, 51, 51, 58, 59, 60, 66, "…", 3490, 3510, 3513, 3531, 3532]}, "(0, 0, ζ)": {"ζ = 0": [0, 0, 0, 22, 23, 27, 38, 43, 47, 48, 51, 55, 57, 63, 64, 68, 71, "…", 3493, 3512, 3531, 3542, 3551], "ζ = 5/24*": [-4, 11, 22, 24, 27, 27, 34, 41, 47, 48, 48, 54, 62, 63, 64, "…", 3492, 3515, 3530, 3542, 3549], "ζ = 1/4*": [-4, 13, 25, 26, 26, 29, 34, 40, 46, 48, 49, 54, 62, 62, 65, 68, "…", 3492, 3516, 3529, 3542, 3548], "ζ = 1/2": [14, 14, 23, 23, 37, 37, 38, 38, 46, 46, 51, 51, 60, 60, 68, 68, 71, 71, 76, 76, 84, 84, 88, 88, 91, 91, 99, 99, 99, 99, "…", 3481, 3481, 3487, 3487, 3489, 3489, 3523, 3523, 3544, 3544]}}, "density_of_states": {"bin_width_cm-1": 200, "percent_of_modes": [46, 17, 7, 11, 0, 0, 0, 0, 6, 0, 0, 0, 0, 0, 0, 0, 0, 12], "percent_imaginary": 0.1}, "mean_frequency_cm-1": null, "zero_point_energy_meV_per_atom": null, "vibrational_entropy_J_per_K_mol_atoms": null, "isochoric_heat_capacity_J_per_K_mol_atoms": null}, "ground_state": {"method": "r²SCAN+U", "program": "our DFT code", "energy_above_hull_meV_per_atom": 0, "magnetic_order": "antiferromagnetic"}, "notes_on_the_results": {"notes": ["The force constants are from frozen waves at 8 distinct wavevectors, on a superlattice that is at least 13 Å across. One more wave was calculated, where the interpolation was imaginary. One further wave was calculated apart, and the interpolation doesn't use it.", "It isn't settled whether any mode is imaginary. The lowest calculated mode is 11i cm⁻¹ at q = (0, 1/4, 0). That mode's stiffness is within the calculation's noise of zero. It has 46% of its kinetic energy on Rb, 36% on Cl and 10% on Fe. Rb moves furthest.", "The sums over the modes don't count as values, since they need every mode to be real, which is in doubt. With every imaginary mode taken as a real one of the same size, the sums over the zone give a mean frequency of 731 cm⁻¹, a zero-point energy of 135.9 meV per atom, and at 298 K an entropy of 25.4 and a heat capacity of 17.3 J/(K·mol of atoms). The lowest gap in the spectrum runs from 273 to 345 cm⁻¹.", "The forces are those of its calculated antiferromagnetic order at 0 K.", "The dispersion's lines are in the reciprocal axes of the conventional cell, and run from Γ up to the wave that doubles the primitive cell. A point with * is interpolated, which is least sure for the lowest branches, and can make a real mode imaginary. At ζ = 0 the longitudinal modes have their shift for that direction. A mode with * that lies below the lowest calculated one may be the interpolation's own error. Here the interpolation may well make the lowest modes too soft. Only the lowest and the highest modes are listed, and … stands for the rest."]}, "run_times": {"this_property": ["Our DFT code, r²SCAN+U single point, 192 runs (spin-polarised): from 43 s (44 atoms, 32 k-points) to 14 min (176 atoms, 9 k-points) on 16 vCPUs, summing to 16 h.", "Our DFT code, PBEsol+U single point, 2 runs (44 atoms, 18 k-points, spin-polarised): 49 to 50 s each on 4 vCPUs (AMD EPYC).", "Our DFT code, PBEsol+U single point (44 atoms, 72 k-points, spin-polarised): 38 s on 16 vCPUs (AMD EPYC).", "Our DFT code, PBEsol+U search for the lowest filling of the orbitals (44 atoms, 4 k-points, spin-polarised, light settings): 71 s on 4 vCPUs (AMD EPYC).", "Our DFT code, PBEsol+U relaxation (44 atoms, 18 k-points, spin-polarised, 7 steps): 36 s on 16 vCPUs (AMD EPYC).", "Our DFT code, PBEsol+U single point with band energies, 2 runs (44 atoms, 72 k-points, spin-polarised): 57 s (bands at 16 k-points) and 73 s (bands at 40 k-points) on 16 vCPUs (AMD EPYC).", "Our DFT code, PBEsol+U DFPT permittivity and Born charges with their ground state (44 atoms, 18 k-points, 4×4×4 k-mesh for the field's response in a reduced basis, spin-polarised): 8.0 min on 16 vCPUs (AMD EPYC).", "phonopy, phonon spectrum and thermal properties from given force constants (44 atoms): 9 s on 4 vCPUs (AMD EPYC).", "phonopy, phonon density of states from given force constants (44 atoms): 4 s on 4 vCPUs (AMD EPYC).", "phonopy, phonon dispersion from given force constants (44 atoms): 3 s on 4 vCPUs (AMD EPYC).", "Together these used 261 vCPU-hours."]}}